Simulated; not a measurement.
{"material": "amorphous Ta₅₃Nb₄₇ oxide", "nominal_atomic_percent": {"Nb": 13.43, "O": 71.43, "Ta": 15.14}, "how_its_cells_were_made": "The learned potential PET-MAD-S 1.6 cooled 6 melts of about 98 atoms (starting temperature 3800 to 4400 K) at 83 to 98 K/ps, with its pressure corrected to DFT's, to 45% of their starting temperature, and then to 300 K in a few ps. VASP, in r²SCAN+rVV10 without spin, then relaxed each glass's atoms and volume at 0 K. Springs kept the hot anions from pairing. So fast a quench leaves more disorder than a real glass has, and the composition may really crystallise or unmix.", "cell": "Number 1 of 6. One cell's values scatter about the glass's.", "atoms_in_the_cell": {"Nb": 13, "O": 70, "Ta": 15}, "structure": {"method": "A learned potential's quench, last relaxed in r²SCAN+rVV10 by our DFT code.", "cubic_cell_side_angstrom": 11.17, "positions_angstrom": {"Nb": [[0.04, 9.3, 6.45], [9.04, 10.84, 10.71], [5.88, 8.54, 0.15], [4.55, 6.88, 6.03], [4.61, 5.29, 1.06], [4.3, 1.03, 9.88], [1.58, 5.35, 10.05], [4.26, 3.76, 7.58], [7.66, 2.3, 8.3], [5.23, 9.17, 3.7], [1.67, 8.36, 3.99], [9.96, 4.24, 0.73], [3.23, 4.45, 4.15]], "O": [[7.44, 9.69, 6.81], [8.23, 7.52, 8.9], [4.69, 5.55, 7.47], [0.36, 4.11, 10.59], [6.2, 10.57, 4.44], [10.21, 8.95, 10.17], [10.77, 8.73, 3.86], [6.02, 3.24, 7.6], [1.58, 3.62, 4.32], [5.84, 1.04, 10.89], [4.14, 2.93, 3.45], [1.58, 9.89, 11.07], [1.56, 0.53, 2.17], [3.11, 4.93, 10.97], [9.18, 0.65, 3.38], [9.6, 8.21, 6.6], [6.05, 8.7, 2.18], [2.2, 9.07, 2.38], [4.24, 10.7, 2.81], [1.43, 9.83, 5.26], [2.72, 5.74, 5.61], [8.66, 3.65, 7.52], [7.75, 9.49, 11.04], [1.09, 6.96, 11.02], [5.65, 1.56, 5.44], [9.78, 7.72, 1.36], [0.26, 1.17, 4.28], [1.02, 6.75, 3.3], [3.22, 0.76, 4.76], [2.91, 8.3, 9.45], [7.22, 7.09, 0.29], [8.26, 0.98, 0.62], [8.24, 7.02, 3.4], [7.51, 2.87, 10.0], [0.84, 7.5, 5.91], [5.71, 7.79, 7.28], [3.33, 5.35, 2.49], [10.44, 5.29, 2.06], [0.8, 6.79, 8.63], [3.21, 7.8, 7.02], [6.2, 1.69, 2.43], [9.47, 5.7, 10.7], [3.42, 3.18, 6.03], [8.03, 1.19, 6.35], [8.84, 0.68, 9.18], [6.01, 5.6, 2.38], [4.73, 6.99, 0.28], [3.18, 1.01, 0.2], [5.48, 3.73, 0.51], [1.22, 1.61, 6.9], [10.75, 2.54, 1.51], [7.79, 6.14, 6.21], [5.67, 8.88, 9.48], [10.22, 10.88, 6.19], [9.87, 2.96, 5.25], [7.8, 4.35, 4.44], [10.47, 10.92, 0.86], [2.31, 4.81, 8.26], [10.07, 5.84, 4.66], [3.83, 2.67, 9.11], [6.13, 0.81, 8.23], [6.06, 7.66, 4.79], [3.68, 10.75, 8.92], [10.95, 4.93, 6.83], [0.75, 9.44, 8.14], [4.71, 10.15, 6.7], [5.03, 5.34, 4.82], [3.66, 8.13, 4.42], [4.39, 9.74, 0.45], [8.24, 3.65, 1.24]], "Ta": [[6.88, 5.91, 4.01], [6.88, 2.34, 0.79], [1.81, 1.87, 5.29], [1.03, 8.53, 9.89], [9.22, 4.66, 5.83], [1.27, 5.98, 6.96], [6.29, 0.01, 6.53], [4.22, 8.99, 8.24], [10.89, 0.91, 2.29], [7.84, 7.84, 7.16], [4.89, 1.2, 3.81], [8.93, 7.49, 10.85], [9.54, 1.12, 5.14], [10.21, 7.06, 3.14], [2.79, 10.54, 1.21]]}}, "density": {"method": "The volume that VASP's r²SCAN+rVV10 gave after the learned potential's quench.", "known_error": "It was 4% from the measured density (root mean square) in 45 oxide glasses and dense films.", "g_per_cm3": 6.01}, "thermal_conductivity": {"method": "Calculated by the harmonic theory of Allen and Feldman, in r²SCAN+rVV10 without spin, by our plane-wave PAW DFT code. That relaxed the cell's atoms again at its volume, to 0.003 eV/Å, and found its force constants by perturbation theory, at 500 eV and Γ. They were interpolated to 4×4×4 wavevectors, with the long-ranged forces of the Born charges. A mode's diffusivity sums its couplings to the others by the heat flux, and we gave that sum's delta function a Gaussian's standard deviation of 1.1 meV, which is four spacings of the lower half of the modes. The modes have Bose–Einstein statistics, and the structure is frozen at every temperature. Anharmonicity, the long free paths of sound waves, any electrons' heat and a film's interfaces are left out.", "known_error": "It usually reads low, and it failed its check on films. For about 55 bulk oxide glasses at room temperature, it gave a median 0.8 of the measured value, and 0.65 to 1.1 for eight in ten. About a quarter of those were measured as diffusivities, which we multiplied by our own heat capacities. For 19 oxide and nitride films the median was 0.8 too, but that range was 0.5 to 1.6, and it predicted the changes between one laboratory's films no better than assuming none. In–Zn and In–Ga–Zn oxides read 0.45 to 0.75, and no oxide of Hf or Zr could be checked. Other temperatures are nearly unchecked, and the cold values can be much lower still, as Si₃N₄'s was at 100 K.", "at_300_k_w_per_m_k": 0.693, "along_x_y_and_z_at_300_k_w_per_m_k": [0.674, 0.698, 0.707], "by_temperature_w_per_m_k": {"100 K": 0.371, "150 K": 0.497, "200 K": 0.584, "250 K": 0.647, "300 K": 0.693, "400 K": 0.754, "500 K": 0.791, "600 K": 0.813}}, "dielectric_response": {"method": "Perturbation theory in r²SCAN+rVV10 by our DFT code, on a shifted 2×2×2 mesh, with the ions' part from the harmonic modes at Γ. One soft mode can dominate that part in a cell.", "known_error": "These weren't themselves checked against measurements. In 356 oxide cells both constants were a median 2% above those of a method in VASP, whose static constant erred by about 25% against measured oxides. That one was 1.6 to 1.8 times too high for five of nine films with much La or Zr, and only 0.4 to 0.6 of the four highest measured constants, those of Nb₂O₅, SrTa₂O₆, LaLuO₃ and a bismuth borate.", "electronic_dielectric_constant": 4.48, "static_dielectric_constant": 25.7, "mean_born_charges_e": {"Nb": 6.23, "O": -2.57, "Ta": 6.6}}, "run_times": ["r²SCAN+rVV10 relaxation, perturbation theory with a field and Allen–Feldman sums in our DFT code (98 atoms): 490 s on 16 vCPUs (AMD EPYC)."]}